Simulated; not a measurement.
{"formula": "HgCrO4", "space_group": "Cmcm", "property": "phonon spectrum", "method": {"name": "harmonic phonons by finite displacements in r²SCAN", "program": "The DFT code for the forces and phonopy 4.13 for the interpolation, with our own scripts for the force constants and sums", "known_error": "In our tests of r²SCAN on insulators without moments, the highest optical frequency at Γ, without any longitudinal shift, was typically 1.3% from the measured one (91 crystals) and the entropy at 298 K 1.2% (62), with nine in ten within about 6 and 4%, but one soft polar mode was 30% too low."}, "notes": ["The force constants are from frozen waves at 6 distinct wavevectors, on a superlattice that is at least 10 Å across.", "The LO–TO splitting is from Born charges and ε∞ found by perturbation theory with r²SCAN.", "The optical frequencies at Γ are without the shift of the longitudinal modes.", "The sums over the modes are given whether or not the crystal survives to each temperature, and leave out anharmonicity and thermal expansion.", "An instability between the calculated wavevectors could be missed, as could a weak one to a uniform strain.", "The Debye temperature is that of a Debye spectrum with the same mean frequency, and can lie far from the usual one, which rests on the sound waves.", "Wavevectors q are in the reciprocal axes of the conventional cell. After ≡ comes the shortest equivalent one.", "The values leave out spin–orbit coupling.", "The remaining notes are on the crystal's structure and ground state.", "The gap in r²SCAN is typically 20 to 30% too narrow, by our tests."], "caution": "Some of these results are doubtful; see the notes after them.", "values": {"has_imaginary_modes": false, "highest_frequency_cm-1": 994, "optical_frequencies_at_gamma_cm-1": [49, 55, 75, 79, 82, 90, 105, 111, 127, 134, 150, 157, 187, 247, 281, 319, 345, 353, 364, 372, 378, 381, 387, 389, 410, 734, 785, 823, 837, 921, 928, 936, 941], "highest_longitudinal_frequency_at_gamma_cm-1": 994, "frequencies_at_zone_boundary_cm-1": {"q = (0, 0, 1/2)": [29, 29, 30, 30, 66, 66, 83, 83, 105, 105, 114, 114, 132, 132, 192, 192, 274, 274, 331, 331, 347, 347, 379, 379, 387, 387, 404, 404, 760, 760, 827, 827, 923, 923, 969, 969], "q = (1, 0, 0) ≡ (0, 1, 0)": [30, 33, 49, 62, 69, 74, 78, 97, 97, 106, 119, 128, 133, 145, 167, 179, 192, 236, 332, 343, 347, 352, 362, 381, 386, 399, 419, 444, 745, 798, 858, 863, 937, 952, 952, 988], "q = (1, 0, 1/2) ≡ (0, 1, 1/2)": [33, 33, 60, 60, 81, 81, 89, 89, 115, 115, 124, 124, 142, 142, 168, 168, 205, 205, 350, 350, 353, 353, 367, 367, 381, 381, 433, 433, 772, 772, 860, 860, 952, 952, 964, 964], "q = (1/2, 1/2, 0)": [35, 37, 44, 48, 57, 81, 91, 100, 102, 110, 114, 122, 164, 189, 194, 205, 214, 247, 312, 330, 353, 360, 373, 382, 385, 389, 406, 426, 787, 821, 832, 872, 932, 937, 944, 964], "q = (1/2, 1/2, 1/2)": [40, 40, 67, 67, 71, 71, 93, 93, 106, 106, 132, 132, 173, 173, 202, 202, 220, 220, 319, 319, 369, 369, 379, 379, 382, 382, 412, 412, 802, 802, 847, 847, 936, 936, 957, 957]}, "dispersion_cm-1": {"(ζ, 0, 0)": {"ζ = 0": [0, 0, 0, 49, 55, 79, 81, 82, 90, 105, 111, 127, 134, 150, 187, 201, 247, 281, 319, 345, 353, 365, 372, 378, 381, 387, 389, 410, 734, 823, 837, 921, 922, 928, 936, 941], "ζ = 1/2*": [30, 40, 47, 48, 61, 89, 90, 96, 109, 113, 117, 153, 169, 182, 191, 194, 213, 222, 319, 324, 366, 368, 380, 380, 382, 389, 391, 426, 812, 815, 827, 875, 935, 937, 939, 957], "ζ = 1": [30, 33, 49, 62, 69, 74, 78, 97, 97, 106, 119, 128, 133, 145, 167, 179, 192, 236, 332, 343, 347, 352, 362, 381, 386, 399, 419, 444, 745, 798, 858, 863, 937, 952, 952, 988]}, "(0, ζ, 0)": {"ζ = 0": [0, 0, 0, 49, 55, 75, 79, 82, 90, 105, 111, 134, 135, 157, 181, 187, 247, 281, 319, 345, 355, 364, 372, 378, 381, 389, 389, 410, 734, 785, 823, 871, 921, 928, 941, 994], "ζ = 1/2*": [21, 23, 34, 49, 54, 73, 80, 92, 105, 106, 121, 123, 143, 162, 174, 186, 191, 259, 333, 337, 353, 356, 365, 379, 392, 393, 402, 431, 739, 792, 839, 869, 930, 937, 948, 991], "ζ = 1": [30, 33, 49, 62, 69, 74, 78, 97, 97, 106, 119, 128, 133, 145, 167, 179, 192, 236, 332, 343, 347, 352, 362, 381, 386, 399, 419, 444, 745, 798, 858, 863, 937, 952, 952, 988]}, "(0, 0, ζ)": {"ζ = 0": [0, 0, 0, 49, 60, 75, 79, 82, 90, 111, 116, 127, 134, 150, 157, 187, 270, 281, 319, 345, 353, 364, 372, 378, 381, 387, 389, 414, 734, 785, 823, 837, 921, 936, 941, 983], "ζ = 1/4*": [12, 13, 37, 44, 50, 76, 77, 85, 100, 104, 120, 121, 124, 145, 175, 191, 271, 279, 322, 343, 343, 361, 370, 383, 385, 388, 391, 412, 742, 777, 824, 834, 921, 927, 954, 980], "ζ = 1/2": [29, 29, 30, 30, 66, 66, 83, 83, 105, 105, 114, 114, 132, 132, 192, 192, 274, 274, 331, 331, 347, 347, 379, 379, 387, 387, 404, 404, 760, 760, 827, 827, 923, 923, 969, 969]}}, "density_of_states": {"bin_width_cm-1": 50, "percent_of_modes": [8, 15, 12, 10, 5, 1, 6, 16, 5, 0, 0, 0, 0, 0, 0, 3, 5, 3, 7, 4]}, "mean_frequency_cm-1": 358, "mean_frequency_by_element_cm-1": {"Hg": 81, "Cr": 433, "O": 409}, "debye_temperature_of_the_mean_frequency_K": 688, "widest_gap_cm-1": 290, "branch_groups": [{"branches": 18, "range_cm-1": [0, 281], "kinetic_energy_percent": {"O": 52, "Hg": 33, "Cr": 15}}, {"branches": 10, "range_cm-1": [312, 444], "kinetic_energy_percent": {"O": 88, "Cr": 12}}, {"branches": 8, "range_cm-1": [734, 994], "kinetic_energy_percent": {"O": 74, "Cr": 26}}], "zero_point_energy_meV_per_atom": 66.7, "vibrational_free_energy_meV_per_atom": {"50 K": 66, "100 K": 62, "200 K": 47, "298 K": 24, "600 K": -83, "1000 K": -278}, "vibrational_entropy_J_per_K_mol_atoms": {"50 K": 4.2, "100 K": 9.9, "200 K": 19.1, "298 K": 26.1, "600 K": 40.7, "1000 K": 52.7}, "isochoric_heat_capacity_J_per_K_mol_atoms": {"50 K": 6.0, "100 K": 10.6, "200 K": 15.9, "298 K": 18.9, "600 K": 22.7, "1000 K": 24.0}, "isochoric_specific_heat_at_298_K_J_per_g_K": 0.358, "mean_on_site_force_constant_N_per_m": {"Hg": 117, "Cr": 936, "O": 240}, "rms_displacement_along_one_axis_at_298_K_Å": null, "rms_displacement_along_one_axis_at_0_K_Å": null, "rms_displacement_by_axis_at_298_K_Å": null}, "structure": {"cell": {"a": 5.734, "b": 8.803, "c": 7.135}, "sites": [["Hg", "4a", 0, 0, 0], ["Cr", "4c", 0, 0.3624, 0.25], ["O", "8f", 0, 0.2583, 0.0637], ["O", "8g", 0.2403, 0.4716, 0.25]], "relaxed_in": "r²SCAN", "starting_structure": "a calculated one from the Materials Project"}, "ground_state": {"method": "r²SCAN", "program": "dft", "energy_above_hull_meV_per_atom": 0, "magnetic_order": "none"}, "notes_on_the_results": {"notes": ["No mode is imaginary at the wavevectors that were calculated. Between them the interpolation dips to 8i cm⁻¹ in a few modes, which is probably its own error. Calculated directly at q = (0, 1/4, 1/8), where it gave 7i, the lowest mode is 15 cm⁻¹.", "The zone's boundary is listed only where a wave doubles the cell. The softest mode there has 62% of its kinetic energy on Hg, 21% on O and 16% on Cr, and moves the atoms mostly along b.", "The displacements are unsettled and may be far off, and the sums at 50 to 200 K are less sure than the rest, since they rest on the longest waves, which the interpolation makes too soft.", "The dispersion's lines are in the reciprocal axes of the conventional cell, and run from Γ up to the wave that doubles the primitive cell. A point with * is interpolated, which is least sure for the lowest branches, and can make a real mode imaginary. At ζ = 0 the longitudinal modes have their shift for that direction. Here the interpolation may well make the lowest modes too soft."]}, "run_times": {"this_property": ["r²SCAN single point, 2 runs (12 atoms): 16 s (192 k-points) and 16 s (160 k-points) on 4 vCPUs (AMD EPYC).", "r²SCAN single point, 65 runs: from 11 s (12 atoms, 192 k-points) to 1.8 min (96 atoms, 20 k-points) on 16 vCPUs (AMD EPYC), summing to 35 min.", "r²SCAN DFPT permittivity and Born charges with their ground state (12 atoms, 96 k-points, further k-points of its own for the field's response): 19 s on 16 vCPUs (AMD EPYC).", "phonopy, phonon spectrum and thermal properties from given force constants (12 atoms): 4 s on 4 vCPUs (AMD EPYC).", "phonopy, phonon density of states from given force constants (12 atoms): 3 s on 4 vCPUs (AMD EPYC).", "phonopy, phonon dispersion from given force constants (12 atoms): 2 s on 4 vCPUs (AMD EPYC).", "Together these used 9.5 vCPU-hours."]}}